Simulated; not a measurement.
{"formula": "LaGaAl3", "space_group": "I4mm", "property": "relaxed structure and formation energy", "method": {"name": "r²SCAN", "program": "dft", "known_error": "On alloys and other crystals with few anions or none in our tests, it missed measured formation enthalpies by 0.05 eV per atom and volumes by 1.5% on average. Its competing phases and elements may have used one too. Put on one zero, their energies agreed within 0.13 meV per atom in nine of ten, but about one magnetic run in fifty ended in another state."}, "notes": ["A learned potential took the relaxation's first steps, and DFT finished it. No distortion of lower symmetry was looked for, except any that an order of spins or orbitals brings, so the crystal may be unstable against one.", "The hull is built from a list of measured and predicted phases of these elements, in the same method. Most of those were relaxed by a learned potential and then loosely by DFT, which in a few left the potential's cell as it was.", "The states at the Fermi level are averaged over about 0.1 eV.", "A label such as Al1 counts that element's sites, in the structure's order.", "The formation energy is relative to double hcp La, α-Ga and fcc Al.", "Our list of phases has no other structure of this formula, so none was compared."], "values": {"formation_energy_eV_per_atom": -0.47, "energy_above_hull_meV_per_atom": 0, "cohesive_energy_eV_per_atom": 3.98, "band_gap_eV": 0.0, "states_at_fermi_level_per_eV_per_atom": 0.5, "unenhanced_sommerfeld_coefficient_mJ_per_K2_per_mol_of_atoms": 1.17, "density_g_per_cm3": 4.65, "volume_Å3_per_atom": 20.7, "magnetic_order": "none", "dimensions_of_bonding": 3, "is_polar": true, "nearest_neighbours_Å": {"Ga–Al": 2.54, "La–Ga": 3.3}, "neighbours": {"La": "4 Ga at 3.30 Å and 12 Al (4 at 3.31, 4 at 3.49 and 4 at 3.54 Å)", "Ga": "5 Al (1 at 2.54 and 4 at 2.63 Å) and 4 La at 3.30 Å", "Al1": "1 Ga at 2.54 Å, 4 Al at 2.64 Å and 4 La at 3.31 Å", "Al2": "2 Ga at 2.63 Å, 6 Al (2 at 2.64 and 4 at 3.05 Å) and 4 La (2 at 3.49 and 2 at 3.54 Å) [distorted cuboctahedron]"}, "lowest_mixture_of_other_formulas": [{"formula": "LaGa2Al2", "space_group": "I4/mmm", "share_of_atoms": 0.5, "formation_energy_eV_per_atom": -0.551, "structure_is_from": "the Materials Project"}, {"formula": "La3Al11", "space_group": "Immm", "share_of_atoms": 0.467, "formation_energy_eV_per_atom": -0.414, "structure_is_from": "the Materials Project"}, {"formula": "Al", "share_of_atoms": 0.033}], "energy_above_that_mixture_meV_per_atom": -2}, "structure": {"cell": {"a": 4.316, "c": 11.116}, "sites": [["La", "2a", 0, 0, 0], ["Ga", "2a", 0, 0, 0.3875], ["Al", "2a", 0, 0, 0.6158], ["Al", "4b", 0, 0.5, 0.2527]], "relaxed_in": "r²SCAN", "before_relaxation": {"source": "a calculated one from the Alexandria database", "space_group": "I4mm", "cell": {"a": 4.317, "c": 11.207}, "sites": [["La", "2a", 0, 0, 0], ["Ga", "2a", 0, 0, 0.3881], ["Al", "2a", 0, 0, 0.615], ["Al", "4b", 0, 0.5, 0.2518]]}}, "notes_on_the_results": {"notes": ["The relaxed crystal is itself among the listed phases, one from Alexandria.", "No lower state came from starting with parallel or opposed spins."]}, "run_times": {"relaxation_and_ground_state": ["The learned potential PET-MAD, first guess at the structure, which DFT may not use (5 atoms): 11 s on 4 vCPUs (Intel Xeon).", "r²SCAN single point, 7 runs: from 5 s (5 atoms, 288 k-points, light settings) to 20 s (10 atoms, 144 k-points, spin-polarised, light settings) on 4 vCPUs (AMD EPYC), summing to 87 s.", "r²SCAN single point (10 atoms, 144 k-points, spin-polarised, light settings): 8 s on 16 vCPUs (AMD EPYC).", "r²SCAN relaxation, 2 runs (5 atoms): 14 s (400 k-points, 5 steps) and 19 s (864 k-points, 4 steps) on 4 vCPUs (AMD EPYC).", "r²SCAN single point with band energies (5 atoms, 512 k-points, bands at 184 k-points): 19 s on 4 vCPUs (AMD EPYC).", "Together these used 12 vCPU-minutes."]}}